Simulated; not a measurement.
{"formula": "BaF2", "space_group": "Fm-3m", "property": "the elastic constants, and the bulk, shear and Young's moduli", "method": {"name": "small strains, starting from the crystal as relaxed in SCAN", "program": "VASP 6.6.1", "run_in": "SCAN", "as_run": ["VASP strained the relaxed crystal, in SCAN."], "in_general": "The cell is strained slightly along each independent direction, its atoms are relaxed, and the elastic constants are read from the stresses, in the ground state's own method and magnetic order. The moduli are Hill's means for a dense polycrystal at 0 K. They say how a perfect crystal gives at first, and nothing of when it yields or breaks. Our DFT code, VASP or ABINIT gives the forces and stresses, and our own scripts fit the constants to them. Outside our DFT code they also relax the atoms, and they correct VASP's stress for its cutoff."}, "notes": ["VASP strained the relaxed crystal, in SCAN."], "structure": {"cell": {"a": 6.179}, "sites": [["Ba", "4a", 0, 0, 0], ["F", "8c", 0.25, 0.25, 0.25]], "relaxed_in": "SCAN", "starting_structure": "a measured one from the Crystallography Open Database"}, "values": {"bulk_modulus_in_GPa": 62, "shear_modulus_in_GPa": 25, "Young's_modulus_in_GPa": 66}, "notes_on_the_results": {"notes": ["Elastic constants in GPa (atoms relaxed under strains of about 1%): C₁₁ = 94.4, C₁₂ = 46.0, C₄₄ = 25.6.", "A polycrystal, by Hill's mean: bulk modulus 62.1 GPa, shear modulus 25.0 GPa, Young's modulus 66.2 GPa, Poisson's ratio 0.32."]}, "run_times": {"this_calculation": ["The learned potential PET-OMat, finite-difference Hessian to precondition DFT's relaxation, 2 runs (3 atoms): 8 to 10 s each on 4 vCPUs (Intel Xeon).", "VASP, SCAN relaxation in a fixed cell for the elastic constants, 2 runs (3 atoms, 7×7×7 k-mesh, 3 steps): 99 s to 1.7 min each on 4 vCPUs (AMD EPYC).", "Together these used 15 vCPU-minutes."]}}